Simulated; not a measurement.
{"formula": "MgSi2B12", "space_group": "Pnma", "property": "band gap under pressure", "method": {"name": "r²SCAN, from cells of slightly less and more volume with the shape and atoms relaxed, at 0 K", "program": "dft", "known_error": "In our tests of r²SCAN on nine mostly stiff crystals without moments, the gap's dE/d ln V was on average 1.0 eV from the measured one and its dE/dP 7 meV per GPa, though a soft crystal's error per GPa can be many times that."}, "notes": ["The remaining notes are on the crystal's structure and ground state.", "The gap in r²SCAN is typically 20 to 30% too narrow, by our tests."], "structure": {"cell": {"a": 11.003, "b": 6.113, "c": 8.377}, "sites": [["Mg", "4c", 0.0709, 0.25, 0.1589], ["Si", "4c", 0.0817, 0.25, 0.8679], ["Si", "4c", 0.4155, 0.25, 0.1012], ["B", "4c", 0.1007, 0.25, 0.4454], ["B", "4c", 0.1534, 0.25, 0.6487], ["B", "4c", 0.3526, 0.25, 0.3454], ["B", "4c", 0.403, 0.25, 0.5569], ["B", "8d", 0.1693, 0.5148, 0.9668], ["B", "8d", 0.1728, 0.017, 0.5301], ["B", "8d", 0.2082, 0.5919, 0.1662], ["B", "8d", 0.213, 0.091, 0.3335]], "relaxed_in": "r²SCAN", "starting_structure": "a measured one from the Crystallography Open Database"}, "values": {"gap_slope_with_pressure_meV_per_GPa": -8.9, "gap_slope_with_log_volume_eV": 1.53, "least_direct_gap_slope_with_log_volume_eV": 1.38, "hydrostatic_bulk_modulus_GPa": 172}, "ground_state": {"method": "r²SCAN", "program": "dft", "energy_above_hull_meV_per_atom": 0, "band_gap_eV": 2.11, "magnetic_order": "none"}, "notes_on_the_results": {"notes": ["With 2% less and more volume (steps of 0.02 in ln V), and the shape and atoms relaxed, the pressure changes by +3.58 and −3.31 GPa, which is a bulk modulus of 172 GPa. Each 1% of volume changes a by 0.36%, b by 0.36% and c by 0.29%.", "The r²SCAN gap changes by −30 meV when squeezed and by +31 meV when stretched, so dE/d ln V is 1.53 eV and dE/dP is −8.9 meV per GPa.", "The least direct gap changes by −27 meV when squeezed and by +28 meV when stretched, so its dE/d ln V is 1.38 eV and its dE/dP is −8.0 meV per GPa."]}, "run_times": {"this_property": ["r²SCAN relaxation in a fixed cell, 6 runs (60 atoms, 72 k-points): from 22 s (2 steps) to 53 s (5 steps) on 16 vCPUs (AMD EPYC), summing to 3.6 min.", "r²SCAN single point with band energies, 3 runs (60 atoms, bands at 38 k-points): from 19 s (16 k-points) to 21 s (24 k-points) on 16 vCPUs (AMD EPYC), summing to 59 s.", "Together these used 73 vCPU-minutes."]}}